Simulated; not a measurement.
{"formula": "Y2TiIr4Si3", "space_group": "P-4m2", "property": "optical response and colour of a metal", "method": {"name": "r²SCAN", "program": "dft", "known_error": "In our tests on 21 metals, its reflectance near 633 nm missed the measured one by 4 percentage points in the median, but by 19 to 28 in copper, TiN and AuAl₂, and in an earlier test by 38 in VN."}, "notes": ["The spectrum is that of independent particles, without local fields or spin–orbit coupling. The free electrons' damping isn't calculated, but taken as 0.1 eV. The transitions between bands are smeared by 0.1 eV, and their lifetimes, which would smooth peaks and dips, are left out.", "A reflectance is a flat surface's at normal incidence, and the colour is that of its mirror reflection in daylight. They and ε are means over polarisations. The film is free-standing and has that mean ε, and the sunlight is AM1.5G. The sphere is far smaller than the wavelength, and a value for a range is a mean over photon energy. The dip is the lowest clear local minimum from 390 to 750 nm, and its place is only rough.", "The lowest plasmon is taken as the first energy at which ε₁ rises through zero with an ε₂ under 2, or under 5 if that zero is sharp. The strongest peak of energy loss can lie far higher. Over 8 eV ε₁ often grazes zero, so the plasmon can be many eV wide, and another zero could have counted. Its energy hasn't been tested against measurement."], "values": {"unscreened_plasma_energy_of_free_electrons_eV": 2.98, "least_unscreened_plasma_energy_over_polarisations_eV": 2.09, "polarisation_of_plasmon_and_onset": "across c", "lowest_plasmon_eV": 19.07, "interband_onset_eV": null, "reflectance_percent": {"450 nm": 48, "550 nm": 44, "633 nm": 45, "650 nm": 46}, "permittivity_at_633_nm": {"ε1": 8.8, "ε2": 15}, "dip_in_reflectance": {"wavelength_nm": 500, "reflectance_percent": 43}, "interband_ε2": {"0.5 eV": 46, "0.75 eV": 28, "1 eV": 28, "1.25 eV": 21, "1.5 eV": 15, "2 eV": 15, "3 eV": 16, "5 eV": 10}, "colour_CIELAB": {"L*": 73, "a*": 2, "b*": -3, "C*": 3}, "sunlight_absorbed_by_an_opaque_piece_percent": 51, "daylight_through_a_10_nm_film_percent": 28, "width_of_hyperbolic_range_eV": 0.0, "absorption_of_a_small_sphere_in_water_um2_per_um3": {"400 to 700 nm": 11, "700 to 1350 nm": 5.8}, "mean_interband_ε2_from_800_to_2500_nm": 26}, "structure": {"cell": {"a": 4.052, "c": 10.37}, "sites": [["Y", "2g", 0, 0.5, 0.2595], ["Ti", "1a", 0, 0, 0], ["Ir", "1c", 0.5, 0.5, 0.5], ["Ir", "1d", 0, 0, 0.5], ["Ir", "2g", 0, 0.5, 0.8569], ["Si", "1b", 0.5, 0.5, 0], ["Si", "2g", 0, 0.5, 0.6256]], "relaxed_in": "r²SCAN", "starting_structure": "a calculated one from the Alexandria database"}, "ground_state": {"method": "r²SCAN", "program": "dft", "energy_above_hull_meV_per_atom": 0, "magnetic_order": "none"}, "notes_on_the_results": {"notes": ["The free electrons' plasma energy is 2.98 eV (3.3 across c and 2.1 along c). The plasmon is given for light polarised across c, where the crystal conducts best. That polarisation's ε₁ first rises through zero at 1.01 eV, but with an ε₂ of 14 that is too damped to count as a plasmon. The lowest zero that is sharp, or has little loss, is the plasmon at 19.07 eV.", "Up to 8 eV, the mean ε₂ of the transitions between bands has a local peak of 18 at 2.8 eV. For light polarised across c, the ε₂ of the transitions between bands is already over 1 at 0.3 eV, the lowest energy that is looked at, so no onset is given. A clear window, in which it stays under 1 just above the plasmon, is looked for only where the plasmon lies under 5 eV.", "The absorption of a small sphere of it in water has no strong, clear peak between 0.5 and 5 eV, but rises to 45 μm² per μm³ by 5 eV. The sphere's plasmon needs ε₁ near −3.5 and a small ε₂.", "From 4.63 eV to 5.92 eV, ε₁ is negative for one polarisation and positive for another, and that is the widest of several such stretches. But to count as hyperbolic it has to be larger in size than ε₂ in both, and no such range is 0.05 eV wide. Within that stretch it comes nearest at 5.73 eV, where ε is 0.94 + 9.1i across c and −0.87 + 8.2i along c."]}, "run_times": {"this_property": ["r²SCAN single point with independent-particle optics (10 atoms, 384 k-points, 192-point k-mesh for the optics, 145 bands, k·p interpolation between the k-points): 88 s on 4 vCPUs (AMD EPYC)."]}}